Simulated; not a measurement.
{"material": "amorphous Ta₀.₉La₀.₁O₂.₄ on monolayer MoS₂", "family": "amorphous insulators on monolayer channels", "design": {"channel": "MoS2", "host": "Ta", "guest": "La", "share": 0.1, "nitrogen": 0}, "what": "one periodic stack of amorphous Ta₀.₉La₀.₁O₂.₄ and monolayer MoS₂, with two interfaces", "formula": "La3Mo12Ta27H8O76S24", "method": "A stack is periodic, with one perfect trigonal prismatic sheet of 12 formula units between the two faces of a film of the insulator. The film was melted and quenched alone by the learned potential PET-MAD, with every mass set to 25 u, and four hydrogens on each face, which extra anions balance (two H₂O in an oxide). Restraints kept it within 21 Å, the anions apart, and each hydrogen on an anion near its face. That potential, with D3's dispersion, laid the sheet on the film and set the stack's height. Then r²SCAN+rVV10 relaxed its atoms for up to about eight steps at Γ, and r²SCAN at one other k-point lined up the sheet and the film's middle by the potentials at their atoms. The insulator's edges are medians over 6 cells of the glass alone, which PET-MAD quenched and r²SCAN relaxed. They are from PBE0 with 1/ε∞ of exact exchange, in one snapshot of PET-MAD's zero-point and 300 K vibrations. The sheet is cut from the 2H crystal, as r²SCAN+rVV10 relaxes that. Its edges are the free sheet's in HSE06, each moved as spin–orbit coupling moves r²SCAN's. The code is our DFT code, but for the crystal, the spin–orbit shifts and the glass's ε∞, which are VASP's.", "check_against_measurements": {"summary": "This method failed its check, against 20 barriers for holes by photoemission on MoS₂ and WS₂ of one or more layers. A change of insulator was 1.31 eV off (root mean square), where 0.5 was allowed and predicting no change gives 1.28. The values were 1.0 eV off, and the worst, one each of TiO₂ and ZnO, 2.5 eV. Three changes of channel on silica were 0.95 eV off, against 0.57. Six conduction edges by internal photoemission were from 0.4 eV too low to 1.4 eV too high. These figures are from before hydrogen was tethered to the anions in the melt. The channel's gap, which the barrier for electrons subtracts, is unchecked, as are the density, the permittivity and the bonds.", "properties": {}}, "caveats": ["The barriers rest on the dipoles of the film's faces, which the potential and the assumed amount of hydrogen set, and the standard errors leave that out. The potential feels no long-range field, and nothing keeps a film unpolarised. So a stack's barriers are for the film's middle, between faces whose own can differ by 2 eV. An insulator that is grown on a sheet may meet it quite differently, and its screening of the sheet's gap isn't included.", "A stack has a gap if r²SCAN gives it over 0.3 eV at its one k-point. The others are averaged in, and the mean is unsound if they are the majority.", "By our own rule, a cell is partly crystallised if its cations' strongest Bragg peak is over half a perfect crystal's. Glassy ones have 0.15 to 0.4 of it, and some lie between.", "The hybrid's gaps of these glasses can miss those of real films by about 2 eV either way. Silica's is 9.9 eV against a measured 8.9 (Afanas'ev and Stesmans, 2000).", "The quick quench leaves defects in some films, such as molecules of water, or silicon with under four anions."], "this_stack": {"electron_barrier_ev": 1.371, "hole_barrier_ev": 2.109, "r2scan_gap_at_one_k_point_ev": 2.145}, "mean_of_all_stacks": {"electron_barrier_ev": 1.237, "hole_barrier_ev": 2.247, "percent_with_a_gap": 100.0}, "partly_crystallised": false, "strongest_bragg_peak_of_the_cations": 0.23, "closest_pair_across_without_hydrogen": {"atoms": "S–O", "angstrom": 3.05}, "hydrogens_on_no_anion": 0, "oxygens_with_two_or_more_hydrogens": 0, "quench_ps": 14.1, "structure_from_learned_potential": {"lattice_angstrom": [[11.0, 0.0, 0.0], [-5.5, 9.526, 0.0], [0.0, 0.0, 24.48]], "sites_fractional": [["Mo", 0.1558, 0.6681, 0.0658], ["S", 0.8225, 0.3344, 0.0023], ["S", 0.8234, 0.336, 0.1294], ["Mo", 0.3214, 0.0004, 0.0668], ["S", 0.9898, 0.6679, 0.0019], ["S", 0.989, 0.6685, 0.1289], ["Mo", 0.1555, 0.1681, 0.0658], ["S", 0.8227, 0.8356, 0.0009], ["S", 0.8197, 0.8362, 0.1261], ["Mo", 0.3219, 0.5016, 0.0655], ["S", 0.9907, 0.1699, 0.0018], ["S", 0.988, 0.1677, 0.129], ["Mo", 0.4886, 0.8355, 0.0656], ["S", 0.1556, 0.5016, 0.0022], ["S", 0.1557, 0.5017, 0.1294], ["Mo", 0.4891, 0.335, 0.0661], ["S", 0.1574, 0.0025, 0.0025], ["S", 0.1542, 0.0015, 0.1296], ["Mo", 0.6542, 0.6676, 0.0643], ["S", 0.3225, 0.3347, 0.0024], ["S", 0.3221, 0.3358, 0.1291], ["Mo", 0.8218, 0.0034, 0.0644], ["S", 0.4872, 0.6684, 0.0015], ["S", 0.4893, 0.6687, 0.1286], ["Mo", 0.6564, 0.168, 0.0663], ["S", 0.3218, 0.8354, 0.0026], ["S", 0.3222, 0.8342, 0.1298], ["Mo", 0.8231, 0.5015, 0.0655], ["S", 0.4882, 0.1663, 0.0042], ["S", 0.4892, 0.1687, 0.13], ["Mo", 0.9895, 0.8352, 0.0651], ["S", 0.6557, 0.5, 0.0018], ["S", 0.6569, 0.5036, 0.1288], ["Mo", 0.9892, 0.3349, 0.0657], ["S", 0.6543, 0.0023, 0.0018], ["S", 0.6561, 0.0014, 0.1291], ["O", 0.2101, 0.144, 0.3595], ["Ta", 0.3436, 0.1866, 0.3034], ["O", 0.5692, 0.0832, 0.5046], ["O", 0.222, 0.3807, 0.461], ["O", 0.0369, 0.8478, 0.4696], ["O", 0.7185, 0.1618, 0.8544], ["O", 0.8321, 0.7894, 0.5343], ["O", 0.9268, 0.1182, 0.8628], ["O", 0.1735, 0.097, 0.759], ["O", 0.2363, 0.6228, 0.6421], ["O", 0.0457, 0.7604, 0.5719], ["O", 0.512, 0.8191, 0.6636], ["O", 0.3721, 0.1772, 0.4575], ["O", 0.0913, 0.965, 0.8694], ["O", 0.2876, 0.003, 0.6306], ["O", 0.0777, 0.3518, 0.6836], ["O", 0.2153, 0.999, 0.2757], ["O", 0.0434, 0.5243, 0.3745], ["Ta", 0.0372, 0.5269, 0.3015], ["O", 0.8308, 0.8813, 0.4258], ["Ta", 0.0263, 0.8629, 0.2911], ["O", 0.8409, 0.1578, 0.6157], ["Ta", 0.2998, 0.4692, 0.2924], ["Ta", 0.7465, 0.1452, 0.5485], ["Ta", 0.198, 0.9934, 0.6963], ["O", 0.0339, 0.9706, 0.6621], ["La", 0.9939, 0.3483, 0.4401], ["O", 0.8342, 0.3944, 0.2941], ["Ta", 0.1922, 0.7599, 0.7712], ["Ta", 0.1502, 0.626, 0.569], ["O", 0.8087, 0.3592, 0.688], ["Ta", 0.3345, 0.2994, 0.7605], ["Ta", 0.2989, 0.272, 0.4206], ["O", 0.7721, 0.5212, 0.5504], ["Ta", 0.0586, 0.085, 0.8282], ["O", 0.9727, 0.4976, 0.6066], ["O", 0.617, 0.915, 0.548], ["O", 0.5983, 0.3937, 0.652], ["O", 0.3515, 0.9026, 0.4415], ["O", 0.1783, 0.7941, 0.8407], ["Ta", 0.3771, 0.5326, 0.5016], ["O", 0.3585, 0.206, 0.6943], ["Ta", 0.5162, 0.9433, 0.7238], ["O", 0.338, 0.9489, 0.7401], ["O", 0.83, 0.3048, 0.5062], ["O", 0.0796, 0.8083, 0.7284], ["O", 0.3078, 0.3054, 0.2609], ["O", 0.2982, 0.4282, 0.3634], ["Ta", 0.4884, 0.2004, 0.6328], ["Ta", 0.7865, 0.0639, 0.7977], ["O", 0.6722, 0.759, 0.3471], ["O", 0.2247, 0.2767, 0.8244], ["O", 0.0707, 0.3569, 0.2807], ["O", 0.9007, 0.9805, 0.7808], ["O", 0.7078, 0.5352, 0.3391], ["O", 0.0548, 0.005, 0.5576], ["Ta", 0.9302, 0.8368, 0.6068], ["Ta", 0.2182, 0.535, 0.7075], ["Ta", 0.9221, 0.6714, 0.5027], ["O", 0.6265, 0.9554, 0.4069], ["O", 0.0373, 0.5893, 0.4978], ["O", 0.4694, 0.4461, 0.4678], ["O", 0.4642, 0.3103, 0.3633], ["O", 0.964, 0.7732, 0.3616], ["O", 0.7366, 0.0469, 0.7144], ["O", 0.866, 0.0895, 0.5064], ["O", 0.3064, 0.7972, 0.5488], ["Ta", 0.9573, 0.9844, 0.4887], ["O", 0.9096, 0.8018, 0.2288], ["O", 0.4247, 0.2105, 0.5639], ["O", 0.5368, 0.0698, 0.6637], ["O", 0.5299, 0.2405, 0.8826], ["O", 0.8554, 0.6596, 0.647], ["Ta", 0.6673, 0.3469, 0.3347], ["O", 0.4849, 0.6041, 0.5704], ["Ta", 0.7857, 0.9811, 0.3566], ["O", 0.1126, 0.1251, 0.4546], ["O", 0.5082, 0.3455, 0.7883], ["O", 0.3374, 0.4575, 0.7296], ["La", 0.6073, 0.3283, 0.4898], ["O", 0.9084, 0.1584, 0.3814], ["O", 0.2346, 0.5996, 0.2826], ["Ta", 0.7923, 0.4733, 0.625], ["O", 0.0928, 0.5569, 0.7544], ["O", 0.4434, 0.7006, 0.4665], ["Ta", 0.5853, 0.7852, 0.6023], ["O", 0.7578, 0.8332, 0.6295], ["O", 0.8066, 0.4353, 0.8124], ["O", 0.7073, 0.3006, 0.4004], ["O", 0.5243, 0.1994, 0.2879], ["O", 0.7728, 0.59, 0.4481], ["O", 0.5942, 0.9149, 0.7916], ["O", 0.0436, 0.6944, 0.2788], ["Ta", 0.8766, 0.2387, 0.6884], ["O", 0.9093, 0.2443, 0.7678], ["Ta", 0.7813, 0.6987, 0.3846], ["O", 0.9318, 0.9637, 0.313], ["O", 0.6736, 0.261, 0.5891], ["La", 0.2631, 0.9845, 0.5231], ["O", 0.7061, 0.0183, 0.2948], ["Ta", 0.5034, 0.9042, 0.4652], ["Ta", 0.6295, 0.2737, 0.8163], ["O", 0.3496, 0.731, 0.7442], ["O", 0.21, 0.5063, 0.5416], ["O", 0.4861, 0.5953, 0.2763], ["O", 0.5874, 0.1381, 0.7661], ["H", 0.8515, 0.843, 0.2223], ["H", 0.0036, 0.2597, 0.2881], ["H", 0.565, 0.6638, 0.2995], ["H", 0.6281, 0.033, 0.2889], ["H", 0.5249, 0.1831, 0.9134], ["H", 0.8883, 0.452, 0.7913], ["H", 0.7864, 0.2047, 0.8834], ["H", 0.1257, 0.8962, 0.8621]]}, "structure_after_r2scan": {"lattice_angstrom": [[11.0, 0.0, 0.0], [-5.5, 9.526, 0.0], [0.0, 0.0, 24.48]], "sites_fractional": [["Mo", 0.0683, 0.6632, 0.0633], ["S", 0.736, 0.3298, 0.0004], ["S", 0.7351, 0.3303, 0.1278], ["Mo", 0.2339, 0.9959, 0.0639], ["S", 0.9015, 0.6629, 0.9994], ["S", 0.9021, 0.6628, 0.1269], ["Mo", 0.0678, 0.163, 0.0635], ["S", 0.7345, 0.8299, 0.9996], ["S", 0.7345, 0.83, 0.1267], ["Mo", 0.2347, 0.4965, 0.0634], ["S", 0.9012, 0.1638, 0.9997], ["S", 0.9014, 0.1628, 0.1276], ["Mo", 0.4013, 0.8299, 0.0635], ["S", 0.0678, 0.496, 0.9997], ["S", 0.0687, 0.4974, 0.1276], ["Mo", 0.4013, 0.3301, 0.0636], ["S", 0.0678, 0.9963, 0.9999], ["S", 0.067, 0.996, 0.1275], ["Mo", 0.5676, 0.6628, 0.0634], ["S", 0.2346, 0.3296, 0.9996], ["S", 0.2343, 0.33, 0.1271], ["Mo", 0.7345, 0.997, 0.0634], ["S", 0.4013, 0.6633, 0.9996], ["S", 0.4012, 0.6628, 0.1274], ["Mo", 0.5684, 0.1633, 0.0641], ["S", 0.2348, 0.8303, 0.9996], ["S", 0.2346, 0.8295, 0.1274], ["Mo", 0.7351, 0.4965, 0.0635], ["S", 0.4006, 0.1623, 0.0005], ["S", 0.4008, 0.1633, 0.1276], ["Mo", 0.9014, 0.8294, 0.0634], ["S", 0.5681, 0.496, 0.9997], ["S", 0.5684, 0.4967, 0.1274], ["Mo", 0.9019, 0.33, 0.0641], ["S", 0.5679, 0.9974, 0.9996], ["S", 0.568, 0.9961, 0.1276], ["O", 0.2142, 0.0886, 0.3588], ["Ta", 0.3115, 0.1529, 0.2926], ["O", 0.5902, 0.0864, 0.515], ["O", 0.2909, 0.3829, 0.4628], ["O", 0.0799, 0.8636, 0.4683], ["O", 0.7702, 0.1693, 0.8569], ["O", 0.8774, 0.7926, 0.5347], ["O", 0.9792, 0.1253, 0.863], ["O", 0.2386, 0.1077, 0.7607], ["O", 0.2911, 0.6378, 0.6409], ["O", 0.1024, 0.7789, 0.5708], ["O", 0.5676, 0.8359, 0.6629], ["O", 0.404, 0.2012, 0.4574], ["O", 0.1543, 0.9827, 0.8692], ["O", 0.3492, 0.0201, 0.6296], ["O", 0.1337, 0.3654, 0.6847], ["O", 0.1739, 0.9761, 0.2618], ["O", 0.0227, 0.4961, 0.3753], ["Ta", 0.0089, 0.5049, 0.3026], ["O", 0.8394, 0.87, 0.4324], ["Ta", 0.9909, 0.8411, 0.2899], ["O", 0.8864, 0.1794, 0.614], ["Ta", 0.2584, 0.4344, 0.2949], ["Ta", 0.7817, 0.1519, 0.5472], ["Ta", 0.2572, 0.0071, 0.6959], ["O", 0.0944, 0.9836, 0.6609], ["La", 0.05, 0.3481, 0.4423], ["O", 0.8067, 0.3755, 0.292], ["Ta", 0.2525, 0.7747, 0.7709], ["Ta", 0.2041, 0.6341, 0.5669], ["O", 0.8681, 0.3797, 0.6871], ["Ta", 0.3903, 0.3136, 0.7592], ["Ta", 0.3047, 0.2481, 0.4115], ["O", 0.8274, 0.5363, 0.5503], ["Ta", 0.1164, 0.1, 0.8279], ["O", 0.028, 0.5112, 0.6039], ["O", 0.6641, 0.9254, 0.5497], ["O", 0.6555, 0.4116, 0.6534], ["O", 0.3752, 0.9212, 0.4454], ["O", 0.2416, 0.8128, 0.8404], ["Ta", 0.4393, 0.5448, 0.4992], ["O", 0.4119, 0.2215, 0.6924], ["Ta", 0.5768, 0.9604, 0.7229], ["O", 0.3974, 0.9633, 0.7387], ["O", 0.8562, 0.2998, 0.4977], ["O", 0.1397, 0.8209, 0.7272], ["O", 0.2695, 0.2808, 0.258], ["O", 0.2213, 0.3666, 0.3647], ["Ta", 0.5442, 0.2201, 0.6318], ["Ta", 0.8459, 0.0852, 0.7976], ["O", 0.6621, 0.7475, 0.3574], ["O", 0.2717, 0.2923, 0.821], ["O", 0.0337, 0.3329, 0.2769], ["O", 0.9668, 0.0106, 0.7761], ["O", 0.6888, 0.5145, 0.3457], ["O", 0.0935, 0.018, 0.5557], ["Ta", 0.9842, 0.8497, 0.6063], ["Ta", 0.2778, 0.551, 0.7067], ["Ta", 0.9748, 0.6824, 0.4998], ["O", 0.6468, 0.9557, 0.4226], ["O", 0.0921, 0.6022, 0.497], ["O", 0.5664, 0.5116, 0.4602], ["O", 0.4379, 0.3101, 0.3501], ["O", 0.9331, 0.7546, 0.3611], ["O", 0.7946, 0.0649, 0.7133], ["O", 0.9069, 0.0972, 0.5101], ["O", 0.3624, 0.811, 0.5444], ["Ta", 0.9813, 0.9809, 0.4879], ["O", 0.8518, 0.7686, 0.235], ["O", 0.4736, 0.2388, 0.5649], ["O", 0.5975, 0.0936, 0.665], ["O", 0.577, 0.2427, 0.8879], ["O", 0.9134, 0.675, 0.6475], ["Ta", 0.6376, 0.3253, 0.3306], ["O", 0.5374, 0.6167, 0.5699], ["Ta", 0.7862, 0.9747, 0.3678], ["O", 0.1195, 0.127, 0.4461], ["O", 0.5566, 0.3521, 0.791], ["O", 0.3977, 0.4743, 0.728], ["La", 0.6524, 0.343, 0.489], ["O", 0.9128, 0.1544, 0.3869], ["O", 0.2046, 0.5719, 0.2815], ["Ta", 0.847, 0.4894, 0.6242], ["O", 0.155, 0.5719, 0.7551], ["O", 0.4621, 0.7011, 0.4651], ["Ta", 0.6401, 0.7961, 0.6026], ["O", 0.8146, 0.8501, 0.6298], ["O", 0.8506, 0.446, 0.8187], ["O", 0.6597, 0.2652, 0.3951], ["O", 0.4937, 0.1773, 0.2818], ["O", 0.834, 0.5849, 0.4471], ["O", 0.6541, 0.9318, 0.7903], ["O", 0.0162, 0.6739, 0.2804], ["Ta", 0.9323, 0.2567, 0.6867], ["O", 0.9556, 0.2662, 0.7684], ["Ta", 0.7582, 0.6701, 0.3933], ["O", 0.9227, 0.9576, 0.3163], ["O", 0.725, 0.2807, 0.5877], ["La", 0.3037, 0.0082, 0.5269], ["O", 0.6933, 0.0073, 0.3088], ["Ta", 0.5087, 0.9003, 0.4765], ["Ta", 0.6767, 0.2797, 0.8215], ["O", 0.4096, 0.7463, 0.7434], ["O", 0.26, 0.5142, 0.5397], ["O", 0.4477, 0.5641, 0.2975], ["O", 0.6446, 0.154, 0.7686], ["H", 0.7895, 0.8066, 0.2332], ["H", 0.9621, 0.2373, 0.2846], ["H", 0.5321, 0.6369, 0.3174], ["H", 0.597, 0.9549, 0.2975], ["H", 0.5213, 0.161, 0.91], ["H", 0.9295, 0.4561, 0.7973], ["H", 0.8227, 0.1974, 0.8907], ["H", 0.1869, 0.9127, 0.8615]]}, "definitions": "The barrier for holes is the channel's valence edge less the insulator's, and that for electrons is the insulator's conduction edge less the channel's. By our own rule, the glass's valence edge passes over one filled level for every 20 anions, which in oxides usually puts it 0.2 to 0.7 eV under the highest, and with nitrogen can put it further. Its conduction edge passes over up to as many empty levels that are spread over fewer than ten atoms.", "run_times": ["r²SCAN and HSE06 on the channel in our DFT code, 2 runs (3 to 12 atoms): 8 to 30 s each on 16 vCPUs (AMD EPYC, Intel Xeon).", "melt, quench and vibrations of the glass with PET-MAD, 6 runs (102 atoms): 1,970 to 2,643 s each on 4 vCPUs (AMD EPYC).", "r²SCAN relaxation of the glass in our DFT code, 6 runs (102 atoms): 142 to 890 s each on 16 vCPUs (AMD EPYC, Intel Xeon).", "levels of the glass in our DFT code, once with HSE06 and twice with dielectric-dependent PBE0, 6 runs (102 atoms): 246 to 553 s each on 16 vCPUs (AMD EPYC).", "melt and quench of the film with PET-MAD, 16 runs (114 atoms): 677 to 2,527 s each on 4 vCPUs (AMD EPYC, Intel Xeon).", "relaxation of the sheet on the film with PET-MAD and D3, 16 runs (150 atoms): 354 to 750 s each on 4 vCPUs (AMD EPYC).", "r²SCAN+rVV10 relaxation of the stack in our DFT code, 16 runs (150 atoms): 63 to 152 s each on 16 vCPUs (AMD EPYC, Intel Xeon)."]}